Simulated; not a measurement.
{"title": "Selective deposition: binding and first reactions of MoCp₂H₂ [bis(cyclopentadienyl)dihydridomolybdenum] on TiN(111), with a full layer of O in the places of the next N, and H on one O in three", "notation": "A star marks what is bound to the surface. Cp is cyclopentadienyl.", "series": [{"series": "Selective deposition: MoCp₂H₂ [bis(cyclopentadienyl)dihydridomolybdenum] on each surface", "what_changes": "the surface"}, {"series": "Selective deposition: each precursor on TiN(111), with a full layer of O in the places of the next N, and H on one O in three", "what_changes": "the precursor"}], "method": {"slab": "The slab was cut from the bulk crystal, with 7 atomic layers, of which 4 are Ti. The lowest 3 are held at the bulk's places. A held layer of O covers its back. For this record DFT relaxed all but the 48 held atoms of the slab's 112 (Ti₄₈N₃₆H₄O₂₄), in a periodic cell of 10.35 by 10.35 Å at 120° (0.93 nm²) that is 30 Å high.", "dft": "Plane-wave PAW DFT, with a cutoff of 540 eV (around which the plane waves fade out), a 3×3 mesh of k-points shifted from Γ by 0.5 and 0.5 of a step, Gaussian smearing of 0.2 eV and a dipole correction. Each gas is one molecule in a box, at the same cutoff. Structures were converged on r²SCAN+rVV10's own forces, to 0.03 eV/Å unless a doubt says otherwise, by our optimiser, in which a learned potential only chooses the next point. Each energy is then a single point with a search for lower electronic states, magnetic ones included. The values in optB88-vdW, rev-vdW-DF2 and RPBE are such single points on r²SCAN+rVV10's structures, and not those methods' own minima or saddles. RPBE has no dispersion term, so can put a state that dispersion binds, as it does a large adsorbed molecule, far too high.", "search_for_poses": "Poses of the whole molecule were proposed by the learned potential PET-MAD-S 1.6.0 and another learned potential, from 240 starts and by brief heating. DFT relaxed 6 of the lowest. The bound state is the lowest that stayed whole, of those and of the reactions' own starts, and a lower one may exist.", "search_for_reactions": "The sorts of reaction were chosen by rule, from the molecule's groups and the face's sites. Each was searched with the potential PET-MAD (PET-MAD-S 1.6, learned from r²SCAN without spin), with D3(BJ) added, from many docked starts at a few sites of each kind and from the lowest poses, by climbing from half-made bonds and by driving them. DFT followed the likeliest paths of the likeliest sorts, going by their tops and by how firmly their products are held. A product is its own path's, where one was joined, and a lower one may lie at another site. A saddle has a negative curvature in DFT, and was followed down on both sides. No barrier was searched for between the gas, the bound state and a path's own start. A lower path, or another reaction altogether, may exist.", "warnings": "The optimiser's points go through the program's interface for dynamics, which can warn of a trajectory's energy whenever the search jumps to an unrelated structure. A real change of electronic state at a given structure shows against its single point, and is then listed as a doubt.", "states": "All of these are r²SCAN+rVV10's, unless a key names another method. An atom's number is its place in the cell, and a bonded neighbour is any atom within about 1.3 times the sum of the covalent radii, which at a saddle can be a mere contact. Energies count from the surface before the step, with any arriving gas far away. An imaginary wavenumber is from DFT's curvature along a direction that the optimiser's model gave, so its size is a lower limit. Where a molecule has no bound empty level, its LUMO is a state of its box. The dipole is the whole cell's, and is positive where its positive end is on top. Positions are those of the molecule and the atoms that hold it, with the vacuum along +z."}, "known_errors": ["This method's transition states missed our check against measurements: r²SCAN+rVV10 put 18 of 19, mostly of small molecules on silicon and metals, lower against the gas than experiments do, and was off by 0.38 eV on average (76% of their mean size, or 3.7 decades in a rate at 250 °C), and rev-vdW-DF2 by 0.30 eV (59%). A second check judged r²SCAN+rVV10's mean errors by pass marks that we fixed beforehand. Its measurements are mostly of small molecules, and its desorptions mostly of weakly bound ones, near 200 K. The 55 free-energy barriers to desorption from metals were 22% off, mostly too high, which passes, but is no better than guessing one value for all (rev-vdW-DF2 was 30% off, mostly too low, and misses). Without Au and Ag r²SCAN+rVV10's error is 32%, which would miss. The 31 on bare oxides and graphite were 18% off, which passes (rev-vdW-DF2 was 29% off, and misses). The 20 prefactors of desorption were 1.5 decades off, mostly too high, which only just passes, but is no better than guessing one value for all. The 16 free-energy barriers to a first reaction on metals were 26% off, mostly too low, which misses (rev-vdW-DF2 was 26% off, mostly too low, and misses). The 14 free-energy barriers to a layer's decomposition on metals were 51% off, mostly too high, which misses, and is no better than guessing one value for all (rev-vdW-DF2 was 50% off, and misses). The worst was four times too high, in a perfect layer that left its fragments no free site, and 3 more layers gave no value. The 10 chances that a precursor reacts at a collision were 4.2 decades off, too high in 8, which misses, and is no better than guessing one value for all (rev-vdW-DF2 was 4.0 decades off, too high in 8, and misses). About half of those references are our estimates from the dose that saturates a face, whereas the calculation is for its best site. The 12 chances that H₂ or CH₄ reacts at a collision with a metal were 1.6 decades off, too high in 12, which passes (rev-vdW-DF2 was 1.0 decades off, too high in 10, and passes). The 43 full layers' densities were 27% off, which misses. On metals the outcome was right for 42 of 43 molecules that react on heating, and 18 of 27 that leave whole, which misses. Another 5 of its slowest cases hadn't ended. No rate was checked for a precursor of Mo, Ru or Hf, on a native oxide, or for any precursor on a layer.", "In r²SCAN+rVV10, 39 bound states moved by 0.02 eV on average (1% of the binding), and by 0.2 eV at most. The tops of 34 fastest reactions moved by 0.11 eV (11% of the barrier): four were lower by 0.1 to 0.5 eV, and three were higher, the worst by 0.8 and 1.2 eV. Once a slower reaction's top fell by 0.5 eV, which made it the fastest. Both searches share their potentials and their rules for sites, so they can miss the same path.", "Outside the rates, energies are electronic ones, extrapolated to no smearing, with no zero-point, thermal or entropy terms and no spin–orbit coupling. They hold for this slab and coverage, and the slab's size wasn't varied for this case.", "The face is one ideal slab, without steps, defects or impurities other than any that its description names, and it carries one such molecule in each cell.", "These are calculated steps on ideal slabs, and no forecast of whether or where a film grows, even where the methods agree. A rule that we built on such steps called 22 of 50 published cases of selective deposition rightly (44%), where always saying “no selectivity” gets 25.", "Our oxidised TiN ends in a closed, ordered layer, in which each O is bonded to three Ti, with no terminal OH or open Ti. In r²SCAN+rVV10 at 250 °C, eight inhibitors reacted 3 to 26 decades more slowly on it than on our amorphous TiO₂, so a real, disordered oxide on TiN may be far more reactive."], "doubts": ["The full, ordered layer is an idealised ending."], "binding": {"value": {"quantity": "adsorption energy, which is negative where it binds. With its sign turned it's the barrier to desorption, if none lies in the way of adsorption", "eV": {"r²SCAN+rVV10": -1.1, "optB88-vdW": -1.17, "rev-vdW-DF2": -0.97, "RPBE": 0.06}, "agreement": "The slab's 3 methods with dispersion agree on the sign, and span 0.20 eV, or 18% of r²SCAN+rVV10's value. RPBE, without dispersion, has the opposite sign to r²SCAN+rVV10."}, "relaxed_poses_above_the_lowest_in_r²SCAN+rVV10_eV": "0.00, 0.02, 0.02, 0.05, 1.44, 1.58. These are the relaxations' own energies, before any search for a lower magnetic state.", "held_by": "1 dihydrogen bond between its H and the face's H", "shortest_distances_Å": {"its H to the face's H": 1.73}, "states": {"the surface alone": {"bonded_neighbours_Å": {"H86": "O85 0.96"}, "bader_charges_e": {"H86": 0.61}, "work_function_eV": 3.53, "dipole_e_Å": 1.23}, "the free molecule": {"bonded_neighbours_Å": {"Mo113": "H135 1.68, H134 1.68, 10 C at 2.23 to 2.33", "H134": "Mo113 1.68"}, "bader_charges_e": {"Mo113": 1.35, "H134": -0.27}, "homo_lumo_gap_eV": {"r²SCAN+rVV10": 3.4}}, "the bound molecule": {"bonded_neighbours_Å": {"H86": "O85 1.00", "Mo113": "H135 1.68, H134 1.69, 10 C at 2.24 to 2.34", "H134": "Mo113 1.69"}, "bader_charges_e": {"H86": 0.59, "Mo113": 1.33, "H134": -0.28, "sum over the atoms from the gas": 0.07}, "work_function_eV": 3.18, "dipole_e_Å": 1.41}}, "vibrations": {"method": "r²SCAN+rVV10, harmonic, with imaginary wavenumbers written as negative", "moving_atoms": "C10H12Mo", "zero_point_energy_less_the_reactants_eV": 0.04, "wavenumbers_per_cm": [3250, 3249, 3240, 3239, 3235, 3233, 3227, 3224, 3212, 3209, 1927, 1911, 1447, 1446, 1443, 1442, 1392, 1384, 1373, 1362, 1279, 1278, 1123, 1123, 1089, 1086, 1076, 1066, 1026, 1019, 1017, 1013, 970, 942, 932, 910, 881, 875, 864, 853, 853, 850, 845, 831, 810, 809, 802, 774, 755, 633, 618, 616, 611, 591, 425, 416, 380, 345, 323, 319, 156, 146, 90, 78, 75, 61, 26, 20, 17]}, "positions_Å": "O85 -2.58 7.47 15.38; H86 -2.48 7.47 16.37; Mo113 -2.34 7.47 18.98; C114 -2.80 9.22 20.37; C115 -1.69 9.63 19.59; C116 -2.07 9.66 18.23; C117 -3.44 9.29 18.14; C118 -3.89 9.02 19.47; H119 -2.82 9.13 21.45; H120 -0.70 9.85 19.97; H121 -1.44 9.90 17.39; H122 -4.04 9.26 17.23; H123 -4.90 8.73 19.75; C124 -3.43 5.65 18.14; C125 -2.06 5.29 18.23; C126 -1.67 5.32 19.59; C127 -2.79 5.72 20.37; C128 -3.88 5.92 19.47; H129 -4.03 5.68 17.23; H130 -1.42 5.05 17.39; H131 -0.69 5.10 19.97; H132 -2.81 5.82 21.45; H133 -4.89 6.20 19.75; H134 -1.32 7.48 17.64; H135 -0.78 7.48 19.58"}, "reactions": [{"sort": "exchange of its H with the face's O–H", "equation": "O–H* + MoCp₂H₂ → O–MoH(C₅H₅)₂* + H₂", "outcome": "DFT joined no sound path from the reactants to the product. Nor did it find a saddle near the proposed top.", "doubts": ["Some of these results are doubtful; see the notes after them."], "values": [{"quantity": "barrier, from the bound molecule to the constrained top", "eV": {"r²SCAN+rVV10": 1.25, "optB88-vdW": 1.06, "rev-vdW-DF2": 1.2, "RPBE": 1.76}, "agreement": "The slab's 3 methods with dispersion span 0.19 eV, or 15% of r²SCAN+rVV10's value."}, {"quantity": "energy of the constrained top, from the reactants apart", "eV": {"r²SCAN+rVV10": 0.15, "optB88-vdW": -0.12, "rev-vdW-DF2": 0.23, "RPBE": 1.82}, "agreement": "The slab's 3 methods with dispersion disagree on the sign, and span 0.35 eV, or 233% of r²SCAN+rVV10's value. RPBE, without dispersion, has the same sign as r²SCAN+rVV10."}, {"quantity": "reaction energy with the by-product in the gas, from the reactants apart", "eV": {"r²SCAN+rVV10": 0.71, "optB88-vdW": 0.37, "rev-vdW-DF2": 0.74, "RPBE": 2.07}, "agreement": "The slab's 3 methods with dispersion agree on the sign, and span 0.37 eV, or 52% of r²SCAN+rVV10's value. RPBE, without dispersion, has the same sign as r²SCAN+rVV10."}], "states": [{"state": "the constrained top", "lengths_Å": {"H94–H134": 0.75, "Mo113–O93": 2.33, "O93–H94": 5.46, "Mo113–H134": 5.01}, "bonded_neighbours_Å": {"O93": "Ti79 2.10, Ti83 2.13, Ti82 2.13, Mo113 2.33", "H94": "H134 0.75", "Mo113": "H135 1.67, 10 C at 2.22 to 2.42, O93 2.33", "H134": "H94 0.75"}, "bader_charges_e": {"O93": -1.29, "H94": 0.01, "Mo113": 1.49, "H134": -0.01}, "work_function_eV": 2.21, "dipole_e_Å": 1.9}, {"state": "the surface after the step", "is": "a minimum", "lengths_Å": {"Mo113–O85": 2.61, "Mo113–O91": 2.46}, "bonded_neighbours_Å": {"O85": "Ti73 2.01, Ti77 2.02, Ti76 2.04", "O91": "Ti80 2.00, Ti77 2.00, Ti79 2.04, Mo113 2.46", "Mo113": "H134 1.68, O87 2.11, O91 2.46, C115 2.20, C116 2.22, C114 2.26, C125 2.29, C117 2.32, C118 2.35"}, "bader_charges_e": {"O85": -1.27, "O91": -1.27, "Mo113": 1.58}, "work_function_eV": 4.02, "dipole_e_Å": 0.98, "other_bonds_since_the_reactants": "O87–Mo113 formed, and Mo113–C124, Mo113–C126, Mo113–C127 and Mo113–C128 parted"}], "positions_Å": {"the constrained top": "Ti79 0.88 7.47 14.29; Ti82 3.44 5.98 14.34; Ti83 3.44 8.96 14.31; O85 -2.59 7.47 15.37; H86 -2.67 7.50 16.33; O93 2.55 7.48 15.56; H94 7.27 8.72 18.02; Mo113 2.49 7.41 17.89; C114 3.86 7.83 19.77; C115 4.53 6.98 18.87; C116 4.71 7.70 17.65; C117 4.16 9.02 17.82; C118 3.63 9.07 19.12; H119 3.55 7.56 20.76; H120 4.86 5.97 19.06; H121 5.15 7.28 16.77; H122 4.12 9.79 17.08; H123 3.09 9.91 19.54; C124 0.40 8.33 18.52; C125 0.09 7.32 17.61; C126 0.60 6.08 18.06; C127 1.22 6.31 19.33; C128 1.08 7.71 19.61; H129 0.15 9.38 18.41; H130 -0.39 7.49 16.66; H131 0.52 5.15 17.54; H132 1.63 5.56 19.99; H133 1.38 8.20 20.52; H134 7.96 8.52 18.21; H135 2.89 5.86 17.43", "the surface after the step": "Ti79 0.78 7.49 14.24; Ti82 3.49 5.90 14.25; Ti83 3.51 9.03 14.26; O93 2.58 7.47 15.39; H94 2.63 7.47 16.35; Mo113 -1.77 9.34 17.05; C114 -1.68 7.62 18.52; C115 -0.45 7.74 17.80; C116 0.14 9.00 18.15; C117 -0.72 9.62 19.10; C118 -1.83 8.77 19.33; H119 -2.40 6.82 18.43; H120 -0.07 7.01 17.10; H121 1.06 9.41 17.77; H122 -0.57 10.58 19.56; H123 -2.67 9.00 19.95; C124 -3.95 10.93 18.87; C125 -3.84 9.88 17.84; C126 -4.68 8.79 18.34; C127 -5.17 9.13 19.57; C128 -4.72 10.47 19.89; H129 -3.47 11.90 18.80; H130 -4.08 10.19 16.83; H131 -4.86 7.87 17.80; H132 -5.80 8.51 20.20; H133 -4.96 11.00 20.81; H134 -1.40 10.92 17.47"}, "notes_on_the_results": {"doubts": ["Its top is no saddle, but a structure on the way that stands in for one, so it's rough."]}}, {"sort": "exchange of its C₅H₅ with the face's O–H", "equation": "O–H* + MoCp₂H₂ → O–MoH₂(C₅H₅)* + CpH", "reacting_bonds": {"where_the_path's_search_began": "at an OH bonded to three Ti, with that group's own hydrogen, from a start that also touches an O atom bonded to three Ti", "bonds_to_form": ["H86–C114", "Mo113–O85"], "bonds_to_break": ["O85–H86"], "pairs_that_the_search_drew_together": ["Mo113–O91"], "bonds_free_to_break_or_stay": ["Mo113–C114", "Mo113–C115", "Mo113–C116", "Mo113–C117", "Mo113–C118"]}, "outcome": "Two saddles were found on the path.", "doubts": ["Some of these results are doubtful; see the notes after them."], "values": [{"quantity": "barrier, from the bound molecule to the highest saddle", "eV": {"r²SCAN+rVV10": 2.51, "optB88-vdW": 2.37, "rev-vdW-DF2": 2.41, "RPBE": 2.81}, "agreement": "The slab's 3 methods with dispersion span 0.14 eV, or 6% of r²SCAN+rVV10's value."}, {"quantity": "energy of the highest saddle, from the reactants apart", "eV": {"r²SCAN+rVV10": 1.42, "optB88-vdW": 1.19, "rev-vdW-DF2": 1.43, "RPBE": 2.86}, "agreement": "The slab's 3 methods with dispersion agree on the sign, and span 0.24 eV, or 17% of r²SCAN+rVV10's value. RPBE, without dispersion, has the same sign as r²SCAN+rVV10."}, {"quantity": "energy of the path's last minimum, from the reactants apart. It lies near or above the products apart, and no barrier between the two is known", "eV": {"r²SCAN+rVV10": 0.77, "optB88-vdW": 0.53, "rev-vdW-DF2": 0.86, "RPBE": 2.42}, "agreement": "The slab's 3 methods with dispersion agree on the sign, and span 0.33 eV, or 43% of r²SCAN+rVV10's value. RPBE, without dispersion, has the same sign as r²SCAN+rVV10."}, {"quantity": "reaction energy with the by-product in the gas, from the reactants apart", "eV": {"r²SCAN+rVV10": 0.54, "optB88-vdW": 0.32, "rev-vdW-DF2": 0.56, "RPBE": 1.2}, "agreement": "The slab's 3 methods with dispersion agree on the sign, and span 0.24 eV, or 44% of r²SCAN+rVV10's value. RPBE, without dispersion, has the same sign as r²SCAN+rVV10."}], "notes": ["Where two minima follow each other on the path, the saddle between them wasn't located. They can differ in conformation or in bonding."], "states": [{"state": "saddle 1", "is": "a saddle", "energy_eV": 1.42, "lengths_Å": {"H86–C114": 2.14, "Mo113–O85": 3.17, "O85–H86": 1.24, "Mo113–O91": 2.34, "Mo113–C114": 2.27, "Mo113–C115": 2.28, "Mo113–C116": 2.29, "Mo113–C117": 2.28, "Mo113–C118": 2.26}, "angles_deg": {"O85–H86–C114": 131, "Mo113–C114–H86": 53, "H86–O85–Mo113": 11, "C114–Mo113–O85": 67, "C115–Mo113–O85": 80, "C116–Mo113–O85": 117, "C117–Mo113–O85": 128, "C118–Mo113–O85": 96}, "imaginary_wavenumber_per_cm": 939, "bonded_neighbours_Å": {"O85": "H86 1.24, Ti76 2.05, Ti77 2.06, Ti73 2.07", "H86": "O85 1.24, Mo113 1.96", "O91": "Ti77 2.06, Ti79 2.08, Ti80 2.08, Mo113 2.34", "Mo113": "H135 1.64, H134 1.68, H86 1.96, C118 2.26, C114 2.27, C117 2.28, C115 2.28, C116 2.29, C126 2.38, C127 2.40, O91 2.34", "C114": "H119 1.08, C118 1.43, C115 1.43, Mo113 2.27", "C115": "H120 1.08, C116 1.43, C114 1.43, Mo113 2.28", "C116": "H121 1.08, C117 1.41, C115 1.43, Mo113 2.29", "C117": "H122 1.08, C116 1.41, C118 1.42, Mo113 2.28", "C118": "H123 1.08, C117 1.42, C114 1.43, Mo113 2.26"}, "bader_charges_e": {"O85": -1.25, "H86": 0.29, "O91": -1.29, "Mo113": 1.39, "C114": -0.13, "C115": -0.09, "C116": -0.1, "C117": -0.12, "C118": -0.13}, "work_function_eV": 3.32, "dipole_e_Å": 1.33, "other_bonds_since_the_reactants": "Mo113–C124, Mo113–C125 and Mo113–C128 parted"}, {"state": "the path's end", "is": "a minimum", "energy_eV": 0.77, "lengths_Å": {"H86–C114": 1.09, "Mo113–O85": 2.34, "O85–H86": 2.4, "Mo113–O91": 2.23, "Mo113–C114": 2.83, "Mo113–C115": 2.31, "Mo113–C116": 2.26, "Mo113–C117": 2.23, "Mo113–C118": 2.25}, "bonded_neighbours_Å": {"O85": "Ti77 2.02, Ti76 2.03, Ti73 2.06, Mo113 2.34", "H86": "C114 1.09", "O91": "Ti77 2.03, Ti79 2.06, Ti80 2.07, Mo113 2.23", "Mo113": "H135 1.64, H134 1.65, O91 2.23, O85 2.34, C117 2.23, C118 2.25, C116 2.26, C115 2.31, C126 2.31", "C114": "H86 1.09, H119 1.10, C115 1.51, C118 1.51", "C115": "H120 1.08, C116 1.43, C114 1.51, Mo113 2.31", "C116": "H121 1.08, C117 1.42, C115 1.43, Mo113 2.26", "C117": "H122 1.08, C116 1.42, C118 1.42, Mo113 2.23", "C118": "H123 1.08, C117 1.42, C114 1.51, Mo113 2.25"}, "bader_charges_e": {"O85": -1.27, "H86": 0.04, "O91": -1.29, "Mo113": 1.58, "C114": 0.08, "C115": -0.12, "C116": -0.11, "C117": -0.15, "C118": -0.18}, "work_function_eV": 3.95, "dipole_e_Å": 1.01, "other_bonds_since_the_reactants": "Mo113–C124, Mo113–C125, Mo113–C127 and Mo113–C128 parted"}, {"state": "the surface after the step", "is": "a minimum", "lengths_Å": {"Mo113–O85": 2.35, "Mo113–O91": 2.33}, "bonded_neighbours_Å": {"O85": "Ti77 2.01, Ti76 2.01, Ti73 2.07, Mo113 2.35", "O91": "Ti77 2.01, Ti79 2.01, Ti80 2.04, Mo113 2.33", "Mo113": "H135 1.67, H134 1.69, O90 2.15, O91 2.33, O85 2.35, C128 2.20, C127 2.22, C124 2.24, C126 2.30, C125 2.32"}, "bader_charges_e": {"O85": -1.29, "O91": -1.29, "Mo113": 1.59}, "work_function_eV": 3.37, "dipole_e_Å": 1.31, "other_bonds_since_the_reactants": "O90–Mo113 formed"}], "notes_on_the_results": {"doubts": ["Intermediate 1 lies 2.30 eV above the path's start. No path up to it was converged, so a higher saddle may lie there.", "Another proposed path, which might be lower, came to nothing in DFT. The path has a hump, at which no saddle was found."]}}], "rates": {"about": "Rates are by transition-state theory, from each named method's energies on r²SCAN+rVV10's structures, with a value for each temperature. The spread is the range of the methods' logarithms. rev-vdW-DF2 and optB88-vdW are close kin, so their agreement shows little. Gases are ideal, with their translation, rigid rotation, symmetry number and spin. Calculated vibrations are r²SCAN+rVV10's harmonic ones, of the whole molecule and of the surface's light atoms that it engages. A small imaginary one counts as real, and any under 50 cm⁻¹ is raised to that. Estimated vibrations come from a rule of ours, which turns a gas's rigid motions into soft vibrations and is fitted to calculated ones, so their prefactors are only typical ones. On 919 calculated states, most of them outside that fit, it misses the free energy's thermal part by 12% on average (about 13-fold in a rate at 280 °C), and by far more with bulky ligands, so it's shifted to match a like calculated state where there is one. Every site is taken to cover 0.2 nm², to match the calculated one, to ignore its neighbours and to trap each molecule that strikes it while it's empty. Desorption follows from that by detailed balance. “At once” marks a constant over kT/h, about 10¹³ s⁻¹, where this theory fails and no spread is given. A reaction's rate is how fast an unreacted site is converted for good, if that were its only reaction. A product can fall back until its by-product leaves, or until a further step uses it up, which is assumed to take a second. Only the time that a site spends unreacted is counted, so a rate can exceed that step's. The rate includes the wait for a molecule, so it can't exceed the collisions, and methods that all reach that limit may still differ on the barrier. Tunnelling, other conformers and a weakly bound molecule's free gliding are left out, so the spread isn't the whole error. These are single steps on an ideal face, and not rates of growth.", "celsius": [150, 250, 350, 450], "gas_pressure_Pa": 10, "log10_collisions_with_a_site_per_second": [4.2, 4.2, 4.1, 4.1], "the_whole_molecule": {"vibrations": "calculated", "entropy_of_adsorption_J_per_mol_K_at_250_C_and_1_bar": -183, "desorption": {"log10_prefactor_per_second_at_250_C": 17.5, "arrhenius_activation_energy_eV_at_250_C": {"r²SCAN+rVV10": 0.97, "rev-vdW-DF2": 0.85, "optB88-vdW": 1.05}, "log10_rate_constant_per_second": {"r²SCAN+rVV10": [5.9, 8.1, 9.6, 10.7], "rev-vdW-DF2": [7.4, 9.3, 10.6, 11.5], "optB88-vdW": [5.0, 7.4, 9.0, 10.1], "spread": [2.4, 1.9, 1.6, 1.4]}}, "log10_share_of_sites_taken_if_it_did_not_react": {"r²SCAN+rVV10": [-1.7, -3.9, -5.5, -6.6], "rev-vdW-DF2": [-3.1, -5.1, -6.5, -7.4], "optB88-vdW": [-0.8, -3.2, -4.8, -6.0], "spread": [2.3, 1.9, 1.7, 1.4]}}, "reactions": [{"equation": "O–H* + MoCp₂H₂ → O–MoH(C₅H₅)₂* + H₂", "note": "A constrained structure stands in for its transition state, so its rate is rough.", "vibrations": "calculated and estimated", "over_its_transition_state_from_the_bound_molecule": {"log10_prefactor_per_second_at_250_C": 12.7, "arrhenius_activation_energy_eV_at_250_C": {"r²SCAN+rVV10": 1.34, "rev-vdW-DF2": 1.3, "optB88-vdW": 1.15}, "log10_rate_constant_per_second": {"r²SCAN+rVV10": [-3.2, -0.1, 1.9, 3.4], "rev-vdW-DF2": [-2.7, 0.3, 2.3, 3.7], "optB88-vdW": [-0.9, 1.7, 3.5, 4.8], "spread": [2.3, 1.8, 1.6, 1.4]}}, "log10_chance_that_a_colliding_molecule_reacts_before_it_leaves": {"r²SCAN+rVV10": [-9.4, -8.4, -7.7, -7.3], "rev-vdW-DF2": [-10.1, -9.1, -8.4, -7.8], "optB88-vdW": [-5.9, -5.7, -5.5, -5.4], "spread": [4.2, 3.4, 2.9, 2.4]}, "log10_rate_per_site_per_second_if_it_were_the_only_reaction": {"r²SCAN+rVV10": [-5.1, -4.2, -3.6, -3.1], "rev-vdW-DF2": [-5.9, -4.9, -4.2, -3.7], "optB88-vdW": [-1.8, -1.5, -1.4, -1.3], "spread": [4.1, 3.4, 2.8, 2.4]}}, {"equation": "O–H* + MoCp₂H₂ → O–MoH₂(C₅H₅)* + CpH", "vibrations": "calculated and estimated", "over_its_transition_state_from_the_bound_molecule": {"log10_prefactor_per_second_at_250_C": 12.7, "log10_rate_constant_per_second": {"r²SCAN+rVV10": [-17.0, -11.3, -7.4, -4.6], "rev-vdW-DF2": [-15.7, -10.3, -6.6, -3.9], "optB88-vdW": [-15.2, -9.9, -6.3, -3.6], "spread": [1.8, 1.4, 1.1, 1.0]}}, "log10_rate_per_site_per_second_if_it_were_the_only_reaction": {"r²SCAN+rVV10": [-18.6, -15.2, -12.9, -11.2], "rev-vdW-DF2": [-18.8, -15.4, -13.0, -11.3], "optB88-vdW": [-16.0, -13.1, -11.1, -9.6], "spread": [2.8, 2.3, 1.9, 1.7]}}]}, "run_times": ["placing of the adsorbate's starts, by geometry alone: 4 s on 4 vCPUs (Intel Xeon).", "relaxations with a learned potential, and not DFT, 2 runs (135 atoms): 2 to 43 s each on one shared H100.", "anneals by molecular dynamics, and relaxations with a learned potential, and not DFT, 3 runs (124 to 135 atoms): 43 to 58 s each on one shared H100.", "search for poses with the learned potential PET-MAD-S 1.6.0 and D3 (135 atoms): 1,568 s on 16 vCPUs (Intel Xeon).", "r²SCAN+rVV10 relaxation, with the learned potential PET-MAD choosing the steps, 13 runs (112 to 135 atoms): 161 to 1,389 s each on 16 vCPUs (AMD EPYC, Intel Xeon).", "r²SCAN+rVV10 single point, with a search for lower electronic states, 16 runs (112 to 135 atoms): 507 to 2,155 s each on 16 vCPUs (AMD EPYC, Intel Xeon).", "r²SCAN+rVV10 relaxation of a molecule in the DFT code, with the learned potential PET-MAD choosing the steps, 4 runs (2 to 23 atoms): 23 to 298 s each on 8 vCPUs (AMD EPYC, Intel Xeon).", "r²SCAN+rVV10 single point of a molecule in the DFT code, with a search for lower electronic states, 3 runs (2 to 23 atoms): 53 to 86 s each on 8 vCPUs (AMD EPYC, Intel Xeon).", "search for the step's paths with the learned potential PET-MAD and D3(BJ), 2 runs (135 atoms): 3,546 to 4,908 s each on 32 vCPUs (AMD EPYC, Intel Xeon).", "r²SCAN+rVV10 search for saddles and their ends in the DFT code, with the learned potential PET-MAD choosing the steps, 2 runs (135 atoms): 17,234 to 29,148 s each on 32 vCPUs (AMD EPYC).", "search for the lowest product with the learned potential PET-MAD and D3(BJ) (135 atoms): 514 s on 16 vCPUs (Intel Xeon).", "r²SCAN+rVV10 search near a path's top in the DFT code, with the learned potential PET-MAD choosing the steps (135 atoms): 802 s on 16 vCPUs (AMD EPYC).", "rev-vdW-DF2 single point, with a search for lower electronic states, 4 runs (112 to 135 atoms): 263 to 1,147 s each on 16 vCPUs (AMD EPYC, Intel Xeon).", "optB88-vdW single point, with a search for lower electronic states, 4 runs (112 to 135 atoms): 258 to 705 s each on 16 vCPUs (AMD EPYC, Intel Xeon).", "RPBE single point, with a search for lower electronic states, 4 runs (112 to 135 atoms): 255 to 750 s each on 16 vCPUs (AMD EPYC, Intel Xeon).", "rev-vdW-DF2 single point of a molecule in the DFT code, with a search for lower electronic states, 3 runs (2 to 23 atoms): 19 to 53 s each on 8 vCPUs (AMD EPYC, Intel Xeon).", "optB88-vdW single point of a molecule in the DFT code, with a search for lower electronic states, 3 runs (2 to 23 atoms): 18 to 25 s each on 8 vCPUs (AMD EPYC, Intel Xeon).", "RPBE single point of a molecule in the DFT code, with a search for lower electronic states, 3 runs (2 to 23 atoms): 11 to 30 s each on 8 vCPUs (AMD EPYC, Intel Xeon).", "r²SCAN+rVV10 search for saddles and their ends in the DFT code, with the learned potential PET-MAD choosing the steps, 2 runs (135 atoms): 1,611 to 2,341 s each on 16 vCPUs (AMD EPYC, Intel Xeon).", "rev-vdW-DF2 single points on 5 structures in the DFT code, with a search for lower electronic states (135 atoms): 4,616 s on 16 vCPUs (Intel Xeon).", "optB88-vdW single points on 5 structures in the DFT code, with a search for lower electronic states (135 atoms): 2,450 s on 16 vCPUs (AMD EPYC).", "RPBE single points on 5 structures in the DFT code, with a search for lower electronic states (135 atoms): 1,819 s on 16 vCPUs (AMD EPYC).", "r²SCAN+rVV10 force constants by finite differences in the DFT code, 12 runs (112 to 135 atoms): 1,872 to 6,571 s each on 16 vCPUs (Intel Xeon).", "r²SCAN+rVV10 force constants by finite differences in the DFT code, 2 runs (2 to 23 atoms): 57 to 1,501 s each on 8 vCPUs (Intel Xeon)."]}